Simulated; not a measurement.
{"formula": "BaTm2S4", "space_group": "Pnma", "property": "effective masses", "method": {"name": "r²SCAN+rVV10 without spin–orbit coupling or phonons, as the bare bands' conductivity masses, averaged over each edge's carriers at 300 K", "program": "Our DFT code and BoltzTraP2 26.3.1", "known_error": "We have no test with 4f electrons in the core, and in our tests against HSE06 with spin–orbit coupling, r²SCAN's mean masses were 8% off for the electrons of 12 semiconductors and 13% off for the holes of nine, which were mostly too light."}, "notes": ["A carrier's mass is the harmonic mean over directions.", "The distance to the next band is the least at one k-point, among the states within 0.1 eV of the edge.", "Real 4f levels, which are left out, can lie within the gap, and then take the place of a band edge.", "The remaining notes are on the crystal's structure and ground state.", "Tm is calculated as trivalent, with its 4f electrons held in the core, so their moment and levels are left out. Its PAW file is pslibrary's, regenerated with an added f projector that was set by agreement with VASP.", "Tm's empty 4f level may really lie below the conduction band, and narrow the gap.", "The gap in r²SCAN+rVV10 is usually too narrow, unless a real 4f level lies inside it."], "values": {"electron_mass_mₑ": 0.48, "electron_masses_by_direction_mₑ": {"along b": 0.28, "along c": 0.61, "along a": 0.99}, "electron_density_of_states_mass_mₑ": 0.54, "effective_density_of_conduction_states_at_300_K_per_cm3": 1e+19, "conduction_bottom_at": "Γ", "distance_to_the_next_conduction_band_eV": 0.33, "hole_mass_mₑ": 0.94, "hole_masses_by_direction_mₑ": {"along a": 0.46, "along c": 1.7, "along b": 2.3}, "hole_density_of_states_mass_mₑ": 1.4, "effective_density_of_valence_states_at_300_K_per_cm3": 3.9e+19, "valence_top_at": "Γ", "distance_to_the_next_valence_band_eV": 0.03}, "structure": {"cell": {"a": 12.129, "b": 3.967, "c": 14.312}, "sites": [["Ba", "4c", 0.2415, 0.25, 0.1628], ["Tm", "4c", 0.0655, 0.25, 0.3916], ["Tm", "4c", 0.079, 0.25, 0.899], ["S", "4c", 0.0819, 0.25, 0.5764], ["S", "4c", 0.2933, 0.25, 0.8405], ["S", "4c", 0.3771, 0.25, 0.5232], ["S", "4c", 0.4768, 0.25, 0.283]], "relaxed_in": "r²SCAN+rVV10", "starting_structure": "a calculated one from the Materials Project"}, "ground_state": {"method": "r²SCAN+rVV10", "program": "our DFT code", "energy_above_hull_meV_per_atom": 0, "magnetic_order_without_4f_moments": "none"}, "run_times": {"this_property": ["Our DFT code, r²SCAN+rVV10 single point with band energies, 6 runs (28 atoms, 12 k-points): from 17 s (bands at 28 k-points) to 2.1 min (bands at 320 k-points) on 16 vCPUs (AMD EPYC), summing to 6.5 min.", "Our DFT code, r²SCAN+rVV10 single point with band energies (28 atoms, 12 k-points, bands at 1 k-point): 22 s on 4 vCPUs (AMD EPYC).", "BoltzTraP2, band interpolation and Boltzmann transport (28 atoms, 9 bands, 399 irreducible k-points): 17 s on 4 vCPUs (Intel Xeon).", "Together these used 1.8 vCPU-hours."]}}